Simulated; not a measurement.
{"guest": "F", "face": "Al₃Ti(110)", "about": "F in place of Al, from the face inwards. That bears on whether it gathers at the face of a growing film of Al3Ti, or is buried in it. The face was cut from the crystal with a = 3.83, c = 8.61 Å, with Al outermost.", "method": "Plane-wave PAW DFT in VASP 6.6.1, with its usual datasets at 450 eV. rev-vdW-DF2 made the structures, from the proposals of the learned potential PET-MAD. RPBE, BEEF-vdW and r²SCAN+rVV10 are single points on those, with all lengths scaled to each one's own lattice. The face is an ideal one, in a small cell with no other defect, and energies are electronic unless they say otherwise. The slab is Al42Ti12, 10.8 Å thick with its lowest 18 atoms held, in a cell of 0.70 nm² by 24.3 Å. Its k-mesh is 3×3 for structures and 4×4 shifted for energies, which are extrapolated from a Gaussian smearing of 0.2 eV, and have a dipole correction. The slab's runs have no spin, and each state was tested for a magnet from one start in rev-vdW-DF2. Against rev-vdW-DF2's, lengths are +1.0% in RPBE, +0.1% in BEEF-vdW, -0.4% in r²SCAN+rVV10. The guest is counted from HF less ½ H2, in the gas, and the atom that it replaces from solid Al, which needn't be in equilibrium with this compound.", "search": "One Al atom was replaced in each of 4 of its planes, which belong to 2 unlike sublattices. Energies are compared within each. At each site, PET-MAD relaxed 32 starts up to 1.5 Å off the site, and DFT the lowest one or two that stayed within 2.4 Å of it and left the other atoms on theirs. Any structure in which whole planes of the film had slid was set aside, even if lower, since these values are for the unfaulted film. The guest may be lower between the atoms, on top of the face, or where a neighbour has filled the site, none of which is sought here, and nor is any barrier.", "known_errors": ["Our check against measurements, mostly quoted ones, had only lone atoms in pure metals, with no halogen and only two on a lattice site. It added the interstitials' zero-point energies. For the deepest H's energy against the enthalpy of solution in the bulk, in 14 cases (H), rev-vdW-DF2 was off by a mean 0.11 eV (24% of their mean size), and by 21% in the changes between them, which met our mark. The first figure is 42% in RPBE, 52% in BEEF-vdW and 23% in r²SCAN+rVV10. For the face's state against the deepest, beside the enthalpy of segregation, in 15 cases (C, S, Si and H), rev-vdW-DF2 was off by a mean 0.29 eV (23% of their mean size), and by 56% in the changes between them, which missed our mark. The first figure is 25% in RPBE, 25% in BEEF-vdW and 30% in r²SCAN+rVV10. Those on a lattice site were off by 0.70 eV (50%) and 0.75 eV (79%), against measurements that we had marked beforehand as weak.", "In random samples, the differences between a case's states and tops moved by a mean 0.01 eV (1% of their mean size) and at most 0.10 eV, in 174 cases, with two more k-points each way in rev-vdW-DF2. Lone atoms' formation energies then moved by a mean 0.01 eV (1% of their mean size) and at most 0.14 eV, in 171 cases. The Bader charges' grid wasn't tested.", "Our DFT code, a second code with its own datasets, differed on the energies between states and tops by a mean 0.02 eV (1% of their mean size) and at most 0.14 eV, in 122 cases, and in r²SCAN+rVV10 by a mean 0.02 eV (1% of their mean size) and at most 0.15 eV, in 122 cases. It didn't repeat the formation energies.", "On lattice sites, a larger slab moved those differences in rev-vdW-DF2 by a mean 0.11 eV (13% of their mean size) and at most 0.53 eV, in 18 cases, and the formation energies by a mean 0.09 eV (5% of their mean size) and at most 0.59 eV, in 20 cases.", "Between the atoms, a larger slab moved those differences in rev-vdW-DF2 by a mean 0.08 eV (4% of their mean size) and at most 0.37 eV, in 9 cases, and the formation energies by a mean 0.05 eV (4% of their mean size) and at most 0.20 eV, in 9 cases.", "With three times the starts, on the same potential, 1 of 119 states and 1 of 15 tops were new or over 0.05 eV lower."], "sites": [{"site_under_the_outermost_atoms_Å": 0.0, "sublattice": "A", "the_guest_lies": "beside or over the vacancy, rather than in it", "formation_energy_eV": {"rev-vdW-DF2": -0.57, "RPBE": -0.31, "BEEF-vdW": -0.56, "r²SCAN+rVV10": -0.59, "range": "0.28 eV, 55% of their mean size", "signs": "agree"}, "energy_over_that_at_5.4_Å_eV": {"rev-vdW-DF2": -2.57, "RPBE": -2.73, "BEEF-vdW": -2.81, "r²SCAN+rVV10": -2.83, "range": "0.26 eV, 10% of their mean size", "signs": "agree"}, "in_rev-vdW-DF2": {"move_off_the_site_Å": 1.88, "height_over_the_clean_face's_outermost_atoms_Å": 0.62, "nearest_neighbours_Å": {"Al": [1.78], "Ti": [2.17]}, "bader_charge_e": -0.88, "largest_move_of_a_film_atom_Å": 0.17, "it_and_its_neighbours_Å": "F 0.00 0.00 0.62; Al -1.64 0.29 -0.02; Ti 0.68 -1.02 -1.17"}}, {"site_under_the_outermost_atoms_Å": 1.1, "sublattice": "B", "the_guest_lies": "beside or over the vacancy, rather than in it", "formation_energy_eV": {"rev-vdW-DF2": 0.55, "RPBE": 0.88, "BEEF-vdW": 0.64, "r²SCAN+rVV10": 0.69, "range": "0.33 eV, 48% of their mean size", "signs": "agree"}, "energy_over_that_at_4.0_Å_eV": {"rev-vdW-DF2": -1.0, "RPBE": -1.06, "BEEF-vdW": -1.1, "r²SCAN+rVV10": -0.99, "range": "0.11 eV, 11% of their mean size", "signs": "agree"}, "in_rev-vdW-DF2": {"move_off_the_site_Å": 1.9, "height_over_the_clean_face's_outermost_atoms_Å": 0.27, "nearest_neighbours_Å": {"Al": [1.85], "Ti": [2.07]}, "bader_charge_e": -0.91, "largest_move_of_a_film_atom_Å": 0.27, "it_and_its_neighbours_Å": "F 0.00 0.00 0.27; Al -0.97 1.57 0.08; Ti -1.06 -1.05 -1.16"}}, {"site_under_the_outermost_atoms_Å": 4.0, "sublattice": "B", "the_guest_lies": "in the site", "formation_energy_eV": {"rev-vdW-DF2": 1.55, "RPBE": 1.94, "BEEF-vdW": 1.74, "r²SCAN+rVV10": 1.68, "range": "0.39 eV, 23% of their mean size", "signs": "agree"}, "in_rev-vdW-DF2": {"move_off_the_site_Å": 0.54, "height_over_the_clean_face's_outermost_atoms_Å": -3.62, "nearest_neighbours_Å": {"Ti": [2.09, 2.11]}, "bader_charge_e": -0.84, "largest_move_of_a_film_atom_Å": 0.32, "it_and_its_neighbours_Å": "F 0.00 0.00 -3.62; Ti 0.25 0.13 -1.55; Ti -1.84 -0.97 -3.96"}}, {"site_under_the_outermost_atoms_Å": 5.4, "sublattice": "A", "the_guest_lies": "beside or over the vacancy, rather than in it", "formation_energy_eV": {"rev-vdW-DF2": 2.0, "RPBE": 2.43, "BEEF-vdW": 2.25, "r²SCAN+rVV10": 2.24, "range": "0.43 eV, 19% of their mean size", "signs": "agree"}, "in_rev-vdW-DF2": {"move_off_the_site_Å": 1.11, "height_over_the_clean_face's_outermost_atoms_Å": -5.68, "nearest_neighbours_Å": {"Al": [1.97], "Ti": [2.24, 2.25]}, "bader_charge_e": -0.96, "largest_move_of_a_film_atom_Å": 0.16, "it_and_its_neighbours_Å": "F 0.00 0.00 -5.68; Al -0.36 -1.60 -6.77; Ti -0.30 -1.47 -4.01; Ti 2.02 -0.23 -6.62"}}], "run_times": ["rev-vdW-DF2 single points on a crystal at several volumes in VASP, 2 runs (1 to 4 atoms): 364 to 546 s each on 16 vCPUs (AMD EPYC).", "RPBE single points on a crystal at several volumes in VASP, 2 runs (1 to 4 atoms): 19 to 60 s each on 16 vCPUs (AMD EPYC).", "BEEF-vdW single points on a crystal at several volumes in VASP, 2 runs (1 to 4 atoms): 347 to 553 s each on 16 vCPUs (AMD EPYC).", "r²SCAN+rVV10 single points on a crystal at several volumes in VASP, 2 runs (1 to 4 atoms): 100 to 242 s each on 16 vCPUs (AMD EPYC).", "a search with the learned potential PET-MAD, 5 runs (54 atoms): 29 to 143 s each on 16 vCPUs (AMD EPYC, Intel Xeon).", "rev-vdW-DF2 relaxation of a slab in VASP, with the learned potential PET-MAD choosing the steps, 8 runs (54 atoms): 424 to 1,322 s each on 16 vCPUs (AMD EPYC, Intel Xeon).", "rev-vdW-DF2 single point on a slab in VASP, with Bader's charges by critic2, 6 runs (54 atoms): 534 to 2,099 s each on 16 vCPUs (AMD EPYC, Intel Xeon).", "RPBE, BEEF-vdW and r²SCAN+rVV10 single points on a slab in VASP, 5 runs (54 atoms): 1,503 to 2,845 s each on 16 vCPUs (AMD EPYC, Intel Xeon).", "rev-vdW-DF2 test for spin in VASP, 5 runs (54 atoms): 886 to 2,176 s each on 16 vCPUs (AMD EPYC, Intel Xeon).", "rev-vdW-DF2 relaxation of a molecule, and its single points in four functionals, in VASP, 2 runs (2 atoms): 132 to 278 s each on 16 vCPUs (AMD EPYC, Intel Xeon)."]}